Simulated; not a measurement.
{"formula": "Fe4Al", "space_group": "I4/m", "property": "phonon spectrum", "method": {"name": "harmonic phonons by finite displacements in r²SCAN", "program": "Our DFT code for the forces and phonopy 4.13 for the interpolation, with our own scripts for the force constants and sums", "known_error": "In our tests of r²SCAN, 11 of 136 crystals with a measured structure had an imaginary mode, and in 7 crystals whose lowest mode was at 20i to 73i cm⁻¹, VASP's lay within 9 cm⁻¹ of it."}, "notes": ["The electrons are smeared by 0.15 eV, which weakens any anomaly that comes from the Fermi surface.", "The zone's boundary is listed only where a wave doubles the cell.", "The k-points can move a metal's low modes far: in our tests a denser mesh raised one by half in one metal, and made a large imaginary one real in another.", "A negative frequency is an imaginary one.", "Wavevectors q are in the reciprocal axes of the conventional cell. After ≡ comes the shortest equivalent one.", "The remaining notes are on the crystal's structure and ground state.", "r²SCAN puts the magnetic metals Cr, Fe and Co too low in energy beside many of their compounds, so one that has been made can seem unstable, most of all where that element is among its competing phases.", "r²SCAN can give a metal moments that are too large, or that the real one lacks, and can choose the wrong order."], "caution": "Some of these results are doubtful; see the notes after them.", "structure": {"cell": {"a": 5.556, "c": 3.943}, "sites": [["Fe", "8h", 0.2021, 0.4046, 0], ["Al", "2a", 0, 0, 0]], "relaxed_in": "r²SCAN", "starting_structure": "a calculated one from the Alexandria database"}, "values": {"has_imaginary_modes": true, "most_imaginary_frequency_cm-1": -64, "most_imaginary_at": "q = (2/3, 1/3, 0)", "highest_frequency_cm-1": 369, "optical_frequencies_at_gamma_cm-1": [186, 190, 210, 210, 225, 225, 238, 274, 277, 319, 357, 357], "frequencies_at_zone_boundary_cm-1": {"q = (1/2, 1/2, 0)": [60, 74, 139, 147, 152, 195, 222, 233, 239, 256, 259, 262, 322, 332, 369], "q = (1/2, 0, 1/2)": [83, 118, 138, 166, 187, 202, 205, 209, 244, 247, 255, 277, 318, 355, 367], "q = (0, 0, 1) ≡ (1, 0, 0)": [136, 154, 154, 184, 184, 190, 193, 219, 227, 227, 265, 267, 338, 341, 341]}, "dispersion_cm-1": {"(ζ, 0, 0)": {"ζ = 0": [0, 0, 0, 186, 190, 210, 210, 225, 225, 238, 274, 277, 319, 357, 357], "ζ = 1/4*": [39, 49, 88, 135, 189, 211, 217, 223, 235, 245, 265, 279, 321, 355, 357], "ζ = 1/2*": [65, 84, 100, 166, 193, 195, 217, 227, 235, 244, 248, 281, 327, 349, 354], "ζ = 3/4*": [83, 125, 148, 180, 186, 204, 206, 230, 231, 238, 247, 268, 335, 343, 347], "ζ = 1": [136, 154, 154, 184, 184, 190, 193, 219, 227, 227, 265, 267, 338, 341, 341]}, "(ζ, ζ, 0)": {"ζ = 0": [0, 0, 0, 186, 190, 210, 210, 225, 225, 238, 274, 277, 319, 357, 357], "ζ = 1/8*": [12, 35, 67, 165, 175, 216, 216, 224, 230, 244, 271, 276, 320, 354, 359], "ζ = 1/4*": [24, 71, 130, 136, 155, 198, 219, 223, 247, 250, 263, 276, 321, 346, 363], "ζ = 3/8*": [40, 102, 108, 148, 174, 184, 216, 222, 249, 254, 258, 272, 322, 336, 367], "ζ = 1/2": [60, 74, 139, 147, 152, 195, 222, 233, 239, 256, 259, 262, 322, 332, 369]}, "(0, 0, ζ)": {"ζ = 0": [0, 0, 0, 186, 190, 210, 210, 225, 225, 238, 274, 277, 319, 357, 357], "ζ = 1/4*": [68, 68, 122, 181, 183, 203, 203, 228, 228, 236, 250, 277, 327, 359, 359], "ζ = 1/2*": [123, 123, 167, 179, 194, 194, 200, 217, 218, 218, 237, 279, 334, 358, 358], "ζ = 3/4*": [144, 148, 148, 185, 191, 191, 203, 203, 220, 220, 271, 277, 334, 349, 349], "ζ = 1": [136, 154, 154, 184, 184, 190, 193, 219, 227, 227, 265, 267, 338, 341, 341]}}, "density_of_states": {"bin_width_cm-1": 20, "percent_of_modes": [0, 1, 1, 2, 3, 4, 5, 6, 6, 9, 12, 10, 10, 9, 1, 0, 7, 9, 4], "percent_imaginary": 0.8}, "mean_frequency_cm-1": null, "zero_point_energy_meV_per_atom": null, "vibrational_entropy_J_per_K_mol_atoms": null, "isochoric_heat_capacity_J_per_K_mol_atoms": null}, "ground_state": {"method": "r²SCAN", "program": "our DFT code", "energy_above_hull_meV_per_atom": 68, "magnetic_order": "ferromagnetic"}, "notes_on_the_results": {"notes": ["The force constants are from frozen waves at 8 distinct wavevectors, on a superlattice that is at least 11 Å across. One more wave was calculated, where the interpolation was imaginary.", "The imaginary modes weren't calculated again with more k-points, although too few can make one where the bands are steep.", "There are imaginary modes at 1 of the 9 wavevectors that were calculated. The lowest calculated mode is 64i cm⁻¹ at q = (2/3, 1/3, 0). It has 91% of its kinetic energy on Fe, and moves the atoms mostly perpendicular to c. Fe moves furthest. So in r²SCAN the crystal would distort at 0 K, but that functional can invent such a mode in a magnetic metal. In our test it gave a stable ferromagnet (hcp Co) a mode of about 250i cm⁻¹ in two codes, where PBEsol has a real one at 266 cm⁻¹.", "The sums over the modes don't count as values, since they need every mode to be real. With every imaginary mode, which is 0.8% of all, taken as a real one of the same size, the sums over the zone give a mean frequency of 222 cm⁻¹, a zero-point energy of 41.3 meV per atom, and at 298 K an entropy of 26.9 and a heat capacity of 22.5 J/(K·mol of atoms). The lowest gap in the spectrum runs from 283 to 318 cm⁻¹.", "The forces are those of its calculated ferromagnetic order at 0 K.", "The dispersion's lines are in the reciprocal axes of the conventional cell, and run from Γ up to the wave that doubles the primitive cell. A point with * is interpolated, which is least sure for the lowest branches, and can make a real mode imaginary. Here the interpolation may well make the lowest modes too soft.", "The remaining notes are on the crystal's structure and ground state.", "Learned potentials relaxed some other structures of this formula and put them higher, and DFT didn't calculate them, so one may still be lower."]}, "run_times": {"this_property": ["Our DFT code, r²SCAN single point, 49 runs (spin-polarised): from 20 s (5 atoms, 1,800 k-points) to 16 min (30 atoms, 300 k-points) on 16 vCPUs, summing to 3.5 h.", "phonopy, phonon spectrum and thermal properties from given force constants (5 atoms): 4 s on 4 vCPUs (AMD EPYC).", "phonopy, phonon density of states from given force constants (5 atoms): 3 s on 4 vCPUs (AMD EPYC).", "phonopy, phonon dispersion from given force constants (5 atoms): 2 s on 4 vCPUs (AMD EPYC).", "Together these used 56 vCPU-hours."]}}